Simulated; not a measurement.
{"formula": "KScSe2", "space_group": "R-3m", "property": "refractive index and optical absorption", "method": {"name": "r²SCAN+rVV10 by independent particles, moved to HSE06's gap, without excitons, local fields, phonons or spin–orbit coupling", "program": "dft", "known_error": "In our tests on 54 crystals with direct gaps over 1.2 eV, it missed the refractive index measured below the gap by 3% on average, while Abbe numbers were about a quarter too high, and absorption near the edge was often only half the measured."}, "notes": ["The onsets share the error of HSE06's gap. In our tests on 150 semiconductors to which it gave 1 to 4 eV, HSE06 missed the measured gap by 0.3 eV on average, and was up to about 1 eV too narrow in ionic ones.", "The remaining notes are on the crystal's structure and ground state.", "The gap in r²SCAN+rVV10 is typically 20 to 30% too narrow, by our tests."], "caution": "Some of these results are doubtful; see the notes after them.", "values": {"refractive_index_at_long_wavelengths": 2.39, "electronic_permittivity": 5.69, "refractive_index_at_589_nm": 2.57, "refractive_index_at_589_nm_by_polarisation": {"across c": 2.66, "along c": 2.4}, "birefringence_at_long_wavelengths": 0.176, "birefringence_at_589_nm": 0.264, "abbe_number": null, "onset_of_direct_absorption_at_1_per_μm_eV": 3.1, "onset_above_band_gap_eV": 0.82, "onset_of_direct_absorption_at_10_per_μm_eV": 3.21, "direct_absorption_at_589_nm_per_μm": 0, "efficiency_of_an_ideal_solar_cell_0.5_μm_thick_by_direct_absorption_percent": 2.4}, "structure": {"cell": {"a": 3.975, "c": 22.521}, "sites": [["K", "3a", 0, 0, 0], ["Sc", "3b", 0, 0, 0.5], ["Se", "6c", 0, 0, 0.2325]], "relaxed_in": "r²SCAN+rVV10", "starting_structure": "a calculated one, made by putting other elements into a structure from the Materials Project or the Crystallography Open Database and relaxing it with the learned potential PET-OMat"}, "ground_state": {"method": "r²SCAN+rVV10", "program": "dft", "energy_above_hull_meV_per_atom": 0, "magnetic_order": "none"}, "notes_on_the_results": {"notes": ["Every transition is moved up by 0.75 eV, which makes the least direct gap 3.10 eV, as in HSE06. The band gap in HSE06 is 2.29 eV, and without phonons nothing is absorbed between the two.", "The transition across r²SCAN+rVV10's least direct gap, at Γ, is allowed: its Kane energy 2|p|²/m is 2.01 eV, as a mean over polarisations (3.0 across c and 0.04 along c). Several states lie at each end, and the Kane energy is summed over those at one end.", "Some polarisation reaches 1 per μm at 3.10 eV, and at 3.43 eV all of them do, a spread of 0.33 eV. By axis, it is first reached at 3.10 eV across c and 3.43 eV along c.", "Up to 10 eV, the mean ε₂, smoothed by 0.1 eV, has peaks of 8.5 at 3.8 eV, 8.9 at 5.3 eV and 5.3 at 8.3 eV.", "The mean index rises by 0.1846 from 656 to 486 nm, for an Abbe number of 8.5, which doesn't count, since with phonons the crystal would absorb some of that light across its indirect gap.", "Sunlight (AM1.5G) offers 9.2 mA/cm² above the band gap of 2.29 eV, of which a film 500 nm thick on a mirror, with no reflection at its front, absorbs 1.3 by direct transitions. With only the radiative loss of a perfect absorber with that gap, a film's efficiency would be 2.4%. With so indirect a gap a real film also absorbs with a phonon's help, as silicon does, and could be far more efficient.", "Spin–orbit coupling, which is left out, narrows the least direct gap by 0.16 eV, and may move the onsets by as much."]}, "run_times": {"this_property": ["HSE06 single point with band energies (4 atoms, 100 k-points, bands at 3 k-points): 11 s on 16 vCPUs (AMD EPYC).", "r²SCAN+rVV10 single point with independent-particle optics (4 atoms, 196 k-points, 51 bands, k·p interpolation between the k-points): 13 s on 4 vCPUs (AMD EPYC).", "r²SCAN+rVV10 single point with independent-particle optics (4 atoms, 196 k-points, 1 k-point for the optics, 13 empty bands): 8 s on 4 vCPUs (AMD EPYC).", "Together these used 4.3 vCPU-minutes."]}}